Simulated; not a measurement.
{"material": "amorphous SiO₂/largely crystalline HfO₂ with an oxide layer of 50% Be and 50% C, at 3.6×10¹⁴ cations/cm²", "family": "thinner and thicker dipole layers between amorphous silica and largely crystalline hafnia", "design": {"dopant": "Be", "codopant": "C", "share": 50, "cations": 4}, "added_cations_1e14_per_cm2": {"Be": 1.81, "C": 1.81}, "method": "Learned potentials made this structure. NEP89 quenched the two films, and PET-MAD relaxed them, and then, with every mass set to 25 u, melted the middle of the stack at 5000 K, held it at 3200 K for 4.5 ps, cooled it to 1400 K in 9 ps and then to 100 K, and relaxed it. r²SCAN at 500 eV (PAW, Γ point, dipole correction) then relaxed it for up to 12 steps, towards 0.12 eV/Å. Atoms tagged 0 stayed where the potentials put them, and those tagged 2 moved as one body. The undoped stacks' and crystalline oxides' values were calculated beforehand in the DFT code, with the same PAW files. A threshold shift is the vacuum step of a blank, which is the same stack with a layer of HfO₂, less this stack's. In trials with C alone, at eight cations a cell, no chain of bonds joined the silica to the hafnia in 12 of 16 cells. The shift of such a cell is that of two separate faces with the oxide between them, and not of a bonded gate stack. About half of the carbon was free CO₂. The blank's layer has as many cations as this one. What HSE06 adds to the blank is taken from a blank with eight. No cell was tested for whether bonds still join the silica to the hafnia.", "check_against_measurements": "At this dose the method failed its check. With La, Al and Y, mean shifts from the blank were 0.165 V off, where predicting no shift gives 0.166, though the three came out in the measured order. From the stack with no layer, which wasn't the check's zero, they were 0.05 V off. The measured values were interpolated or scaled from other doses, and the other elements and quantities are unchecked at this one. No measured shift was compared for Be. No measured shift was compared for C.", "limits": "There is no silicon channel, gate metal or fixed charge, and the layer was put at the interface by hand. The potentials have no explicit long-range electrostatics. PET-MAD's energies favour large dipoles more than r²SCAN's do, so it probably exaggerates differences between layers. The slab's free faces can set its gap. The melt's height is fixed by an assumed volume for each oxide, which the added thickness mostly repeats.", "note": "This is one small glass. Its step scatters from glass to glass by 0.6 to 1.2 V, depending on the layer, so only the mean of many is a prediction. A state's shares are as the DFT code divides it among the atoms, and another division would give other shares.", "zero_of_the_shifts": "The blank only adds HfO₂ to HfO₂, which should shift nothing, yet its vacuum step lies 0.21 ± 0.05 V from that of the stack with no layer, for an unknown cause. So the zero of these shifts is unsure by about that much, and those from the blank were mostly more negative than the measured ones. This layer's mean shift is negative from the blank and positive from the stack with no layer, so the calculation doesn't show which way it moves a threshold.", "threshold_shift_of_all_cells_V": {"mean": -0.078, "standard_error": 0.097, "cells": 120, "mean_from_the_stack_with_no_layer": 0.145}, "r2SCAN": {"vacuum_step_hafnia_less_silica_eV": -2.38, "slab_gap_eV": 4.104, "highest_filled_state_shares": {"O": 0.96, "Si": 0.03, "Hf": 0.0, "Be": 0.0, "C": 0.0}, "lowest_empty_state_shares": {"O": 0.39, "Si": 0.0, "Hf": 0.61, "Be": 0.0, "C": 0.0}, "threshold_shift_V": 0.502, "largest_force_left_eV_per_angstrom": 0.259, "dopants": {"Be": {"effective_coordination_number": 2.9, "oxygen_bond_angstrom": 1.573, "share_of_its_oxygens_on_Si": 0.0, "share_of_its_oxygens_on_Hf": 1.0}, "C": {"effective_coordination_number": 2.46, "oxygen_bond_angstrom": 1.221, "share_of_its_oxygens_on_Si": 0.0, "share_of_its_oxygens_on_Hf": 0.6}}, "Si_O_Si_bridges": 46, "oxygens_on_one_Si": 4, "O_O_bonds": 0}, "structure_from_the_learned_potentials": {"cell_angstrom": [10.5, 10.5, 28.0], "elements": "O Si Si O O Si Si O O Si O O O O O O Si Si O O O O O Si O O O O O Si O O Si Si Si O O O O O Si O Si O O Si O Si O O O O O O Si Si Si O Si O Si O O O O O Si Si Si O O O O O Hf O O O O O Hf O Hf O Hf O O O O Hf O O O O O Hf O Hf Hf O Hf O O Hf Hf O O O O Hf O O Hf O O Hf Hf O Hf Hf O Hf Hf O O O Hf O O O O Hf O Hf O O Hf Hf O O O O O O O Be O Be O C O O O C", "tags": "1000100101101101111100110000111110100111001011001001100111001011001001112222122121212212112222211222212112121122122112121111112121122112221111111111111111", "positions_angstrom": [[1.304, 2.562, 10.995], [0.858, 0.258, 6.69], [0.683, 7.931, 6.342], [0.767, 7.976, 7.973], [8.884, 6.806, 16.956], [5.648, 7.048, 6.597], [1.409, 3.101, 6.756], [4.052, 6.306, 12.517], [6.904, 7.275, 5.545], [1.191, 1.851, 12.482], [10.434, 9.228, 12.208], [8.52, 2.298, 8.218], [1.736, 2.823, 13.653], [5.524, 0.454, 11.608], [2.857, 6.079, 8.062], [1.965, 0.397, 12.416], [2.443, 6.635, 12.437], [5.198, 1.807, 10.763], [9.015, 7.176, 11.478], [1.881, 9.174, 10.347], [10.346, 3.455, 6.497], [1.143, 9.414, 5.808], [10.141, 1.472, 12.806], [9.276, 8.761, 11.179], [4.306, 6.373, 5.941], [8.108, 4.556, 6.996], [7.948, 8.412, 7.629], [8.141, 2.042, 5.745], [7.88, 9.539, 11.405], [7.436, 2.469, 9.374], [8.253, 4.567, 11.865], [1.985, 6.375, 10.852], [5.096, 6.931, 11.448], [8.178, 8.204, 6.009], [6.285, 9.603, 11.158], [1.36, 10.481, 8.213], [1.685, 6.778, 5.815], [3.663, 1.909, 10.246], [6.189, 9.364, 9.568], [2.275, 8.229, 12.738], [8.206, 0.493, 6.298], [6.148, 6.028, 7.745], [7.518, 3.111, 12.001], [6.993, 0.261, 7.393], [1.68, 5.757, 13.542], [1.531, 9.408, 11.94], [1.627, 2.932, 8.342], [8.802, 3.104, 6.822], [9.884, 9.165, 9.718], [5.395, 8.51, 7.326], [6.852, 3.969, 9.248], [8.187, 2.238, 10.79], [4.394, 6.754, 9.992], [9.749, 0.4, 6.813], [2.838, 5.842, 6.468], [2.402, 2.894, 9.834], [8.06, 5.954, 11.022], [6.515, 6.224, 11.348], [6.639, 9.308, 8.062], [1.596, 1.596, 6.122], [8.892, 1.207, 13.793], [2.412, 4.269, 6.183], [5.419, 8.455, 11.878], [6.072, 1.615, 9.396], [9.667, 7.594, 5.819], [8.064, 9.692, 5.304], [3.048, 5.909, 9.674], [0.899, 9.18, 9.064], [7.376, 5.182, 8.314], [8.326, 5.939, 9.395], [9.072, 5.297, 15.38], [3.147, 4.322, 9.931], [4.584, 6.581, 20.885], [4.254, 8.33, 22.696], [3.106, 10.081, 22.27], [7.063, 4.831, 22.65], [8.345, 4.94, 18.603], [9.507, 8.334, 22.693], [7.106, 10.084, 20.69], [3.427, 1.772, 18.88], [0.442, 1.331, 21.164], [9.422, 1.075, 15.352], [5.698, 4.83, 21.171], [3.664, 6.771, 17.713], [3.108, 3.08, 22.268], [1.811, 4.836, 22.646], [3.156, 4.452, 18.665], [7.112, 6.575, 20.688], [6.025, 6.504, 16.941], [7.291, 6.637, 18.562], [4.582, 3.081, 20.877], [4.58, 10.084, 20.885], [9.833, 6.584, 20.88], [1.809, 1.331, 22.636], [9.506, 4.836, 22.696], [10.418, 1.473, 17.08], [3.387, 8.249, 15.536], [8.362, 6.581, 22.273], [5.697, 1.333, 21.175], [9.504, 1.327, 22.692], [8.36, 3.082, 22.278], [3.498, 9.292, 17.952], [1.856, 3.085, 20.684], [2.006, 6.14, 18.57], [1.818, 4.351, 14.937], [7.112, 3.082, 20.692], [0.482, 4.876, 19.06], [9.832, 3.085, 20.888], [8.964, 2.763, 17.654], [7.32, 9.892, 18.567], [9.826, 10.081, 20.875], [7.065, 8.331, 22.642], [9.929, 4.722, 17.336], [1.856, 10.078, 20.683], [1.861, 6.581, 20.683], [7.151, 3.174, 18.502], [4.697, 4.891, 17.271], [4.251, 1.336, 22.696], [4.839, 8.278, 16.886], [3.108, 6.58, 22.271], [1.515, 0.11, 16.836], [2.393, 0.208, 18.722], [1.698, 8.576, 16.467], [5.991, 3.42, 16.983], [0.651, 3.301, 16.38], [0.032, 8.733, 15.485], [0.447, 4.835, 21.169], [4.524, 1.848, 14.099], [1.813, 8.333, 22.64], [6.553, 1.24, 18.915], [8.566, 8.249, 19.044], [8.36, 10.08, 22.272], [7.062, 1.335, 22.651], [8.651, 9.365, 15.52], [0.822, 8.269, 18.504], [4.253, 4.827, 22.691], [0.446, 8.335, 21.165], [5.694, 8.332, 21.172], [8.244, 7.348, 14.886], [5.944, 8.368, 18.988], [5.894, 4.909, 19.099], [6.848, 9.245, 16.678], [8.132, 10.262, 13.847], [4.857, 0.107, 15.586], [0.587, 1.248, 19.025], [2.944, 3.11, 19.405], [9.224, 10.103, 17.557], [9.821, 8.764, 18.316], [3.554, 4.461, 15.697], [4.689, 0.978, 14.832], [7.846, 2.409, 13.432], [5.888, 3.015, 11.675], [1.119, 5.995, 16.737], [8.71, 6.479, 15.672]]}, "structure_after_r2SCAN": {"cell_angstrom": [10.5, 10.5, 28.0], "elements": "O Si Si O O Si Si O O Si O O O O O O Si Si O O O O O Si O O O O O Si O O Si Si Si O O O O O Si O Si O O Si O Si O O O O O O Si Si Si O Si O Si O O O O O Si Si Si O O O O O Hf O O O O O Hf O Hf O Hf O O O O Hf O O O O O Hf O Hf Hf O Hf O O Hf Hf O O O O Hf O O Hf O O Hf Hf O Hf Hf O Hf Hf O O O Hf O O O O Hf O Hf O O Hf Hf O O O O O O O Be O Be O C O O O C", "tags": "1000100101101101111100110000111110100111001011001001100111001011001001112222122121212212112222211222212112121122122112121111112121122112221111111111111111", "positions_angstrom": [[1.33, 2.623, 10.964], [0.858, 0.258, 6.69], [0.683, 7.931, 6.342], [0.767, 7.976, 7.973], [8.907, 7.442, 16.701], [5.648, 7.048, 6.597], [1.409, 3.101, 6.756], [4.055, 6.353, 12.495], [6.904, 7.275, 5.545], [1.254, 1.932, 12.446], [10.431, 9.293, 12.194], [8.52, 2.298, 8.218], [1.885, 2.882, 13.589], [5.55, 0.498, 11.604], [2.857, 6.079, 8.062], [1.963, 0.449, 12.408], [2.454, 6.701, 12.372], [5.201, 1.83, 10.74], [9.089, 7.192, 11.445], [1.882, 9.197, 10.347], [10.346, 3.455, 6.497], [1.143, 9.414, 5.808], [10.184, 1.666, 12.762], [9.287, 8.786, 11.165], [4.306, 6.373, 5.941], [8.108, 4.556, 6.996], [7.948, 8.412, 7.629], [8.141, 2.042, 5.745], [7.867, 9.51, 11.391], [7.432, 2.468, 9.363], [8.27, 4.605, 11.814], [2.016, 6.433, 10.797], [5.118, 6.972, 11.435], [8.178, 8.204, 6.009], [6.278, 9.63, 11.15], [1.36, 10.481, 8.213], [1.685, 6.778, 5.815], [3.668, 1.918, 10.223], [6.18, 9.383, 9.563], [2.274, 8.281, 12.73], [8.206, 0.493, 6.298], [6.148, 6.028, 7.745], [7.493, 3.178, 11.957], [6.993, 0.261, 7.393], [1.662, 5.818, 13.446], [1.529, 9.463, 11.927], [1.627, 2.932, 8.342], [8.802, 3.104, 6.822], [9.884, 9.196, 9.706], [5.395, 8.51, 7.326], [6.852, 3.969, 9.248], [8.163, 2.245, 10.792], [4.444, 6.75, 9.974], [9.749, 0.4, 6.813], [2.838, 5.842, 6.468], [2.426, 2.919, 9.804], [8.088, 6.005, 11.002], [6.558, 6.306, 11.379], [6.639, 9.308, 8.062], [1.596, 1.596, 6.122], [8.923, 1.372, 13.705], [2.412, 4.269, 6.183], [5.379, 8.503, 11.865], [6.067, 1.624, 9.373], [9.667, 7.594, 5.819], [8.064, 9.692, 5.304], [3.089, 5.922, 9.654], [0.899, 9.18, 9.064], [7.376, 5.182, 8.314], [8.316, 5.966, 9.377], [9.087, 5.597, 15.461], [3.181, 4.338, 9.924], [4.777, 6.937, 20.691], [4.447, 8.687, 22.502], [3.298, 10.437, 22.076], [7.256, 5.187, 22.456], [8.481, 5.278, 18.281], [9.7, 8.69, 22.499], [7.298, 10.441, 20.496], [3.64, 2.204, 18.693], [0.634, 1.687, 20.97], [9.445, 1.259, 15.265], [5.891, 5.186, 20.978], [3.578, 7.163, 17.164], [3.301, 3.437, 22.074], [2.003, 5.193, 22.452], [3.332, 4.896, 18.511], [7.304, 6.931, 20.494], [6.112, 6.88, 16.787], [7.45, 6.969, 18.372], [4.774, 3.437, 20.683], [4.773, 10.44, 20.692], [10.026, 6.941, 20.686], [2.002, 1.687, 22.442], [9.699, 5.193, 22.503], [10.52, 1.634, 16.934], [3.758, 8.999, 15.288], [8.554, 6.938, 22.079], [5.889, 1.69, 20.981], [9.697, 1.683, 22.498], [8.553, 3.438, 22.084], [3.616, 9.576, 17.858], [2.049, 3.441, 20.49], [2.049, 6.515, 18.263], [1.954, 4.452, 14.826], [7.304, 3.438, 20.498], [0.617, 5.201, 18.882], [10.025, 3.441, 20.694], [9.094, 2.95, 17.58], [7.523, 10.234, 18.387], [10.019, 10.438, 20.681], [7.258, 8.687, 22.448], [10.112, 4.81, 17.174], [2.049, 10.434, 20.489], [2.053, 6.937, 20.49], [7.267, 3.504, 18.304], [4.815, 5.25, 17.064], [4.443, 1.692, 22.502], [5.051, 8.689, 16.737], [3.301, 6.936, 22.077], [1.762, 0.51, 16.678], [2.632, 0.628, 18.554], [2.046, 9.049, 16.232], [6.118, 3.784, 16.787], [0.755, 3.384, 16.195], [0.304, 9.086, 15.338], [0.64, 5.192, 20.975], [4.805, 2.271, 14.183], [2.006, 8.689, 22.446], [6.699, 1.573, 18.746], [8.723, 8.548, 18.915], [8.552, 10.437, 22.078], [7.255, 1.692, 22.457], [8.86, 9.536, 15.366], [0.964, 8.442, 18.209], [4.446, 5.183, 22.497], [0.638, 8.691, 20.971], [5.887, 8.689, 20.978], [8.474, 7.565, 14.548], [6.11, 8.738, 18.801], [6.056, 5.267, 18.903], [6.992, 9.616, 16.506], [8.245, 10.4, 13.716], [4.979, 0.978, 16.105], [0.789, 1.56, 18.858], [3.116, 3.532, 19.213], [9.421, 10.311, 17.408], [9.958, 8.907, 18.058], [3.7, 4.641, 15.55], [4.899, 1.632, 15.14], [7.836, 2.54, 13.412], [5.87, 3.067, 11.629], [1.204, 5.958, 16.486], [8.813, 6.83, 15.513]]}, "run_times": ["melt and quench of 2 cells with the learned potential PET-MAD, 64 runs (154 atoms): 2,190 to 4,213 s each on 4 vCPUs (AMD EPYC, Intel Xeon).", "r²SCAN relaxation, 121 runs (154 atoms): 111 to 4,008 s each on 16 vCPUs (AMD EPYC, Intel Xeon).", "HSE06 single point, 4 runs (154 atoms): 328 to 388 s each on 16 vCPUs (AMD EPYC)."]}